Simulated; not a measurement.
{"formula": "ZrCuAgZn", "space_group": "F-43m", "property": "orbital make-up of the electronic states", "method": {"name": "r²SCAN, with Löwdin's projections of the states", "program": "our DFT code", "known_error": "In our tests on 61 crystals, our DFT code and VASP agreed within 0.05 eV on a centre and 1 point on a share nine times in ten, but another choice of orbitals often changes a share by 10 to 60% of itself, and typically moves a centre by 0.1 eV, or by 0.3 for an early metal's d and 0.7 for a metal's p."}, "notes": ["Our DFT code projects the states on free atoms' orbitals, made orthogonal by Löwdin's method, and our own script averages over energy, so counts and shares are approximate.", "A shell's centre is the mean energy of the middle 80% of its filled states, over all its element's atoms, and its marks are the means around their 10% and 90% points. Its count includes its share of the bonds, so a formally empty shell has one too.", "In our tests against measurement (in arXiv:1505.05245 and arXiv:2007.11150), r²SCAN put the d states of Zn and Cd 1.6 to 3.2 eV too high.", "Energies are from the Fermi level, and states are counted down to −12 eV, or −17 for Zr 4d and Zn 3d. A shell may have gaps between its marks, so its centre is a mean and needn't be a level. Weight in a distant band can pull a mark far out, and the centre too.", "Densities of states are of both spins, and are converged to about 5%, except beside narrow peaks and in dips. Those at the Fermi level are averaged over about 0.1 eV, so beside a steep edge they take in its tail.", "The rest of the states lies in shells that aren't named, such as most elements' outer s, or in no orbital, as between the atoms. Most metals' empty p shells aren't projected on, so their neighbours' counts and shares take in part of that weight."], "structure": {"cell": {"a": 6.376}, "sites": [["Zr", "4a", 0, 0, 0], ["Cu", "4c", 0.25, 0.25, 0.25], ["Ag", "4d", 0.75, 0.75, 0.75], ["Zn", "4b", 0.5, 0.5, 0.5]], "relaxed_in": "r²SCAN", "starting_structure": "a calculated one from the Open Quantum Materials Database"}, "values": {"filled_shells": {"Zr 4d": {"electrons_per_atom": 3.6, "centre_eV": -2.11, "lower_mark_eV": -5.9, "upper_mark_eV": -0.3}, "Cu 3d": {"electrons_per_atom": 9.7, "centre_eV": -3.11, "lower_mark_eV": -3.7, "upper_mark_eV": -2.5}, "Ag 4d": {"electrons_per_atom": 9.7, "centre_eV": -5.6, "lower_mark_eV": -6.6, "upper_mark_eV": -4.5}, "Zn 3d": {"electrons_per_atom": 10.0, "centre_eV": -7.2, "lower_mark_eV": -7.3, "upper_mark_eV": -6.6}}, "states_at_the_fermi_level_per_eV_per_atom": 0.33, "mean_states_per_eV_per_atom_in_ranges_from_the_fermi_level": {"−1.5 to 0 eV": 0.54, "−0.3 to 0 eV": 0.47, "0 to 0.3 eV": 0.27, "0 to 1.5 eV": 0.31}, "shares_at_the_fermi_level_percent": {"Zr 4d": 62, "Cu 3d": 8, "Ag 4d": 4, "Zn 3d": 1, "the rest": 26}, "states_at_the_fermi_level_per_eV_per_atom_of_its_element": {"Zr 4d": 0.82, "Cu 3d": 0.1, "Ag 4d": 0.053, "Zn 3d": 0.007}}, "ground_state": {"method": "r²SCAN", "program": "our DFT code", "energy_above_hull_meV_per_atom": 95, "magnetic_order": "none"}, "notes_on_the_results": {"notes": ["Within 1.5 eV of the Fermi level the density of states, per eV and atom and averaged over about 0.1 eV, is highest (0.76) at −0.50 eV. It stays above half of that from −2.12 to −0.08 eV, which reaches beyond those 1.5 eV. Within 1.5 eV of the Fermi level it is lowest (0.21) at +0.40 eV."]}, "run_times": {"this_property": ["Our DFT code, r²SCAN single point with density of states (4 atoms, 10×10×10 k-mesh, 18×18×18 k-mesh for the density of states): 23 s on 4 vCPUs (Intel Xeon)."]}}